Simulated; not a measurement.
{"formula": "PtAgSn2", "space_group": "P-3m1", "property": "relaxed structure and formation energy", "method": {"name": "r²SCAN", "program": "our DFT code", "known_error": "On alloys and other crystals with few anions or none in our tests, it missed measured formation enthalpies by 0.05 eV per atom and volumes by 1.5% on average. Its competing phases and elements may have used any of our builds. Put on one zero, their energies agreed within 0.13 meV per atom in nine of ten, but about one magnetic run in fifty ended in another state."}, "notes": ["A learned potential took the relaxation's first steps, and DFT finished it. No distortion of lower symmetry was looked for, except any that an order of spins or orbitals brings, so the crystal may be unstable against one.", "The values with spin–orbit coupling rest on a further run, with no atom moved. All the others leave it out. In our tests on six compounds, our DFT code and VASP differed by 0.01 eV per atom on average in the coupling's effect on the formation energy.", "The hull is built from a list of measured and predicted phases of these elements, in the same method. Most of those were relaxed by a learned potential and then loosely by DFT, which in a few left the potential's cell as it was.", "In our tests the cohesive energies of 22 transition metals missed by 0.4 eV per atom on average, and a compound carries its elements' errors in proportion.", "The states at the Fermi level are averaged over about 0.1 eV.", "The formation energy is relative to fcc Pt, fcc Ag and grey Sn.", "Our list of phases has no other structure of this formula, so none was compared.", "r²SCAN puts grey tin, the reference for Sn, about 0.1 eV per atom too far below white tin, the metal (against the real difference in Mehl et al., arXiv:2010.07168). So a metal's formation energy can be about 0.1 eV too high for each Sn atom, as our fit to measured intermetallics also finds, with a wide scatter. That changes its energy above the hull only where elemental Sn is a competing phase."], "values": {"formation_energy_eV_per_atom": -0.279, "energy_above_hull_meV_per_atom": 49, "cohesive_energy_eV_per_atom": 4.05, "band_gap_eV": 0.0, "states_at_fermi_level_per_eV_per_atom": 0.36, "unenhanced_sommerfeld_coefficient_mJ_per_K2_per_mol_of_atoms": 0.84, "density_g_per_cm3": 10.3, "volume_Å3_per_atom": 21.78, "magnetic_order": "none", "formation_energy_with_spin_orbit_eV_per_atom": -0.264, "band_gap_with_spin_orbit_eV": 0.0, "states_at_fermi_level_with_spin_orbit_per_eV_per_atom": 0.36, "dimensions_of_bonding": 3, "is_polar": false, "nearest_neighbours_Å": {"Pt–Sn": 2.73, "Pt–Ag": 2.83}, "neighbours": {"Pt": "6 Sn at 2.73 Å and 2 Ag at 2.83 Å", "Ag": "2 Pt at 2.83 Å and 6 Sn at 2.91 Å", "Sn": "3 Pt at 2.73 Å, 3 Ag at 2.91 Å and 3 Sn at 3.47 Å"}, "lowest_mixture_of_other_formulas": [{"formula": "PtSn2", "space_group": "Fm-3m", "share_of_atoms": 0.75, "formation_energy_eV_per_atom": -0.438, "structure_is_from": "the Materials Project"}, {"formula": "Ag", "share_of_atoms": 0.25}], "energy_above_that_mixture_meV_per_atom": 49}, "structure": {"cell": {"a": 4.216, "c": 5.662}, "sites": [["Pt", "1a", 0, 0, 0], ["Ag", "1b", 0, 0, 0.5], ["Sn", "2d", "1/3", "2/3", 0.219]], "relaxed_in": "r²SCAN", "before_relaxation": {"source": "a guess, made by putting other elements into a structure that a learned potential had relaxed, and scaling its cell", "space_group": "P-3m1", "cell": {"a": 4.348, "c": 5.557}, "sites": [["Pt", "1a", 0, 0, 0], ["Ag", "1b", 0, 0, 0.5], ["Sn", "2d", "1/3", "2/3", 0.1991]]}}, "notes_on_the_results": {"notes": ["No lower state came from starting with parallel or opposed spins."]}, "run_times": {"relaxation_and_ground_state": ["The learned potential PET-MAD, first guess at the structure, which DFT may not use (4 atoms): 12 s on 4 vCPUs (AMD EPYC).", "Our DFT code, r²SCAN single point, 8 runs: from 5 s (4 atoms, 486 k-points, light settings) to 11 s (8 atoms, 243 k-points, spin-polarised, light settings) on 4 vCPUs (AMD EPYC), summing to 63 s.", "Our DFT code, r²SCAN single point, 2 runs (8 atoms, 288 k-points, spin-polarised, light settings): 10 s each on 16 vCPUs (AMD EPYC).", "Our DFT code, r²SCAN relaxation (4 atoms, 525 k-points, 5 steps): 12 s on 4 vCPUs (AMD EPYC).", "Our DFT code, r²SCAN relaxation (4 atoms, 2,916 k-points, 5 steps): 13 s on 16 vCPUs (AMD EPYC).", "Our DFT code, r²SCAN single point with band energies (4 atoms, 700 k-points, bands at 304 k-points): 11 s on 4 vCPUs (AMD EPYC).", "Our DFT code, r²SCAN single point with density of states (4 atoms, 1,920 k-points): 16 s on 4 vCPUs (AMD EPYC).", "Our DFT code, r²SCAN+SOC single point with density of states (4 atoms, 1,920 k-points): 20 s on 16 vCPUs (AMD EPYC).", "Together these used 22 vCPU-minutes."]}}